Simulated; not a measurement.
{"defect": "interstitial H", "place": "4.1 Å inside the electrode from interface 1", "stack": "monoclinic HfO₂(001) between Ti₃AlC(001) electrodes", "series": ["Interstitial H, in a stack of monoclinic HfO₂(001) between Ti₃AlC(001) electrodes, by its depth", "Interstitial H inside the electrode, for monoclinic HfO₂ between electrodes, by the electrode"], "model": "The clean cell has 276 atoms and an area of 132 Å², with sides of 11.5 and 11.6 Å. It repeats the electrode and the oxide with no vacuum, so it's a shorted capacitor with two interfaces, whose outer planes of metal are 18.8 Å apart. The electrode is 5 atomic planes of cubic antiperovskite Ti₃AlC(001), ending in its planes of Ti and Al, as a stand-in for TiAlC. It's strained by −1.7% and −3.0% in the plane, to fit the oxide, which has r²SCAN's lattice. The oxide has its exact formula, with no further oxygen for the electrode. From interface 1 to 2, its planes of 10 cations have 10, 20, 20, 20, 20, 20 and 10 O atoms before, between and after them. The learned potential PET-MAD annealed its faces from 2200 K, with springs that kept the electrode whole and the layers from mixing. r²SCAN took the lowest of 2 such stacks, tried 14 local disturbances on it (none of the last round lowered it by over 0.06 eV), and relaxed its atoms and period. It is one model, and a real interface has many structures.", "method": "Plane-wave PAW DFT, with waves that fade out about a cutoff of 510 eV and end at 561, a shifted 2×2×1 k-mesh and 0.2 eV of Gaussian smearing, extrapolated to none. The meta-GGA r²SCAN relaxed all the atoms. The screened hybrid HSE06, the meta-GGA LAK and the GGA PBEsol are single points on its structures. Each functional's last run had a search for lower electronic states, and a free spin unless a note says otherwise. A hybrid gives the oxide the widest gap of these, and is the least suited to the metal. The learned potential PET-MAD tried it in 14 voids of this region, and relaxed 21 more starts around the best. r²SCAN relaxed 5 of the resulting forms. Before r²SCAN's lowest form was chosen, another learned potential relaxed 64 distortions of the best so far, and r²SCAN relaxed 3 of the new forms that it gave. The lattice is the clean stack's. Every formation energy includes r²SCAN's step to a 4×4×1 mesh, which is −0.00 eV. The oxide's band edges are its bulk's in the same functional, lined up by the potential at its inner atoms. The cell is neutral, so any charge on the defect comes from the electrodes, whose Fermi level sets it. Every value is for this cell's 7.5 × 10¹³ defects per cm², with no correction to a lone defect. Inside the oxide that density favours smaller charges, lowers a positive defect's levels and raises a negative one's. No value has vibrations or temperature.", "known_errors": "Against 10 measured barriers for electrons, in stacks with stoichiometric interfaces, HSE06 was 1.34 eV off on average (42% of their size), mostly too low. That failed our check, as it did no better between like cases than predicting no change. Against 8 measured barriers for electrons, in stacks with oxidised interfaces, HSE06 was 0.80 eV off on average (25% of their size), mostly too low. That failed our check, as it did no better between like cases than predicting no change. A defect's shift of the barrier had the measured sign in 9 of 9 cases in HSE06, as a median over sites, though 7 of those medians were under 0.1 eV. No formation energy or size of a shift was checked. Where this model's barriers differ from a real gate's, a defect inside the oxide can take another charge there, and its energy differs by about its charge times that. In r²SCAN, doubling the cell's area (at one k-point) lowered the formation energies of charged defects inside the oxide by 0.07 to 0.21 eV in HfO₂ (four cases, averaging 3.5% of their mean size) and by 0.4 to 0.5 eV in SiO₂ (three, 23%). It moved two in amorphous Al₂O₃ by −0.1 and +0.7 eV, the second of which had rebuilt the small cell's glass, and two at an interface by up to 0.06 eV. A harder search, from other random starts, agreed within 0.02 eV in 22 of 23 sampled cases, and lowered one O vacancy in a glass by 1.4 eV (23%). Both used only PET-MAD. Further starts from another learned potential lowered 5 of 50 cases by over 0.1 eV, by a median of 0.4 eV (19%) and up to 4.8, and the method says whether this case had those. No search annealed, so a lower form can still be missed, above all in a glass.", "notes": ["In PBEsol the oxide's inner atoms hold a little charge at the Fermi level, in the tails of the electrode's states or in states of their own.", "With a free spin HSE06 makes a false magnet of this electrode (0.12 μB on its average atom), so its values here have no spin."], "conventions": "A formation energy exchanges atoms with H₂ molecules. Edges and peaks count from the Fermi level, and the near atoms' places from the defect, with z rising through the oxide from interface 1 to 2. The barrier runs from the Fermi level to the oxide's conduction edge. The bands' shift fades towards a far electrode because the two are shorted. The barrier's shift follows that of the bands back to the nearer interface, and a positive one raises the electrode's effective work function.", "formation_energy_eV": {"HSE06": 0.02, "LAK": 0.12, "r²SCAN": -0.01, "PBEsol": -0.22}, "electron_barrier_of_the_clean_interface_eV": {"HSE06": 0.85, "LAK": 0.69, "r²SCAN": 0.57, "PBEsol": 0.41}, "shift_of_that_barrier_eV": {"HSE06": -0.01, "LAK": 0.0, "r²SCAN": 0.0, "PBEsol": 0.0}, "agreement_of_the_functionals": {"formation_energy": "opposite signs, with a spread of 0.34 eV", "shift_of_the_barrier": "within 0.02 eV of zero in all, with a spread of 0.01 eV"}, "relaxed_structure": {"r²SCAN": {"bonds_angstrom": {"H277": {"Ti55": 2.03, "Ti41": 2.04, "Ti67": 2.06, "Ti27": 2.21}}, "largest_move_of_a_host_atom_angstrom": {"within 5 Å": 0.08, "beyond": 0.01}, "near_atoms_angstrom": {"H277": [0.0, 0.0, 0.0], "Al47": [-1.37, -1.38, -0.01], "Ti55": [1.46, -1.41, -0.03], "Ti41": [-1.39, 1.49, -0.04], "Ti67": [0.09, 0.08, 2.06], "Ti27": [0.1, 0.1, -2.2], "Al53": [1.63, 1.65, -0.06], "C58": [-1.28, 1.56, 2.05], "C80": [1.54, -1.32, 2.08], "C18": [-1.28, 1.57, -2.12], "C40": [1.55, -1.31, -2.13], "Ti78": [2.98, 0.14, 1.9], "Ti68": [-2.73, 0.11, 2.24], "Ti19": [0.11, -2.77, -2.22], "Ti59": [0.09, -2.75, 2.29], "Ti28": [-2.74, 0.13, -2.32], "Ti57": [0.18, 2.99, 2.0]}}}, "other_minima_without_the_electronic_search": {"r²SCAN": [{"eV_higher": 0.41, "bonded_to": "three Ti and one Al"}, {"eV_higher": 1.41, "bonded_to": "three Ti"}]}, "electrons": {"HSE06": {"oxide_edges_nearest_the_defect_in_the_clean_stack_eV": {"valence": -4.83, "conduction": 0.85}, "bader_charges": {"H277": -0.91, "Ti55": 1.23, "Ti41": 1.26, "Ti67": 1.24, "Ti27": 1.22}, "their_changes_from_the_clean_stack": {"Ti55": 0.01, "Ti41": 0.01, "Ti67": 0.02, "Ti27": 0.01}, "shift_of_the_oxide's_bands_eV_by_distance_from_that_interface": {"4 Å": 0.0, "7 Å": -0.01, "9 Å": -0.01, "12 Å": -0.01, "15 Å": -0.01}}, "LAK": {"oxide_edges_nearest_the_defect_in_the_clean_stack_eV": {"valence": -4.11, "conduction": 0.69}, "bader_charges": {"H277": -0.97, "Ti55": 1.38, "Ti41": 1.4, "Ti67": 1.39, "Ti27": 1.36}, "their_changes_from_the_clean_stack": {"Ti55": 0.01, "Ti41": 0.01, "Ti67": 0.02, "Ti27": 0.0}, "spin_on_the_near_atoms_muB": 0.26, "shift_of_the_oxide's_bands_eV_by_distance_from_that_interface": {"4 Å": 0.0, "7 Å": 0.0, "9 Å": -0.01, "12 Å": -0.01, "15 Å": 0.0}}, "r²SCAN": {"oxide_edges_nearest_the_defect_in_the_clean_stack_eV": {"valence": -4.02, "conduction": 0.57}, "bader_charges": {"H277": -0.93, "Ti55": 1.24, "Ti41": 1.27, "Ti67": 1.25, "Ti27": 1.22}, "their_changes_from_the_clean_stack": {"Ti55": 0.02, "Ti41": 0.02, "Ti67": 0.02, "Ti27": 0.01}, "spin_on_the_near_atoms_muB": 0.27, "shift_of_the_oxide's_bands_eV_by_distance_from_that_interface": {"4 Å": 0.0, "7 Å": 0.0, "9 Å": -0.01, "12 Å": -0.01, "15 Å": 0.0}}, "PBEsol": {"oxide_edges_nearest_the_defect_in_the_clean_stack_eV": {"valence": -3.56, "conduction": 0.41}, "bader_charges": {"H277": -0.85, "Ti55": 1.09, "Ti41": 1.11, "Ti67": 1.09, "Ti27": 1.08}, "their_changes_from_the_clean_stack": {"Ti55": 0.03, "Ti41": 0.03, "Ti67": 0.03, "Ti27": 0.02}, "spin_on_the_near_atoms_muB": 0.01, "shift_of_the_oxide's_bands_eV_by_distance_from_that_interface": {"4 Å": 0.0, "7 Å": 0.0, "9 Å": -0.01, "12 Å": -0.01, "15 Å": -0.01}}}, "run_times": ["survey of an interstitial's places with the learned potential PET-MAD (277 atoms): 43 s on 16 vCPUs (AMD EPYC).", "search of the defect's forms with the learned potential PET-MAD (277 atoms): 164 s on 16 vCPUs (AMD EPYC).", "relaxation with r²SCAN (276 atoms): 187 s on 16 vCPUs (AMD EPYC).", "single point with r²SCAN, 2 runs (276 atoms): 1,720 to 3,830 s each on 32 vCPUs (AMD EPYC).", "relaxation with r²SCAN, 6 runs (276 to 277 atoms): 776 to 4,905 s each on 32 vCPUs (AMD EPYC, AMD EPYC 9755, Intel Xeon).", "relaxations with a learned potential, and not DFT (277 atoms): 8 s on one shared H100.", "relaxation with r²SCAN, 3 runs (277 atoms): 48 to 55 s each on one H100.", "single point with r²SCAN, 2 runs (277 atoms): 106 to 122 s each on one H100.", "single point with r²SCAN (276 atoms): 109 s on one H200.", "single point with HSE06, 2 runs (276 atoms): 100 to 821 s each on one H200.", "single point with HSE06 (277 atoms): 108 s on one H100.", "single point with LAK (276 atoms): 1,757 s on 32 vCPUs (AMD EPYC).", "single point with LAK (277 atoms): 139 s on one H100.", "single point with PBEsol (276 atoms): 1,761 s on 32 vCPUs (AMD EPYC).", "single point with PBEsol (277 atoms): 92 s on one H100."]}